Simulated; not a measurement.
{"formula": "Zr4Ir3Pt", "space_group": "Pm", "property": "optical response and colour of a metal", "method": {"name": "r²SCAN", "program": "dft", "known_error": "In our tests on 21 metals, its reflectance near 633 nm missed the measured one by 4 percentage points in the median, but by 19 to 28 in copper, TiN and AuAl₂, and in an earlier test by 38 in VN."}, "notes": ["The spectrum is that of independent particles, without local fields or spin–orbit coupling. The free electrons' damping isn't calculated, but taken as 0.1 eV. The transitions between bands are smeared by 0.1 eV, and their lifetimes, which would smooth peaks and dips, are left out.", "A reflectance is a flat surface's at normal incidence, and the colour is that of its mirror reflection in daylight. They and ε are means over polarisations. The film is free-standing and has that mean ε, and the sunlight is AM1.5G. The sphere is far smaller than the wavelength, and a value for a range is a mean over photon energy.", "The lowest plasmon is taken as the first energy at which ε₁ rises through zero with an ε₂ under 2, or under 5 if that zero is sharp. The strongest peak of energy loss can lie far higher. Over 8 eV ε₁ often grazes zero, so the plasmon can be many eV wide, and another zero could have counted. Its energy hasn't been tested against measurement."], "structure": {"cell": {"a": 5.409, "b": 4.411, "c": 6.226, "beta": 89.81}, "sites": [["Zr", "1a", 0, 0, 0], ["Zr", "1a", 0.2209, 0, 0.4883], ["Zr", "1b", 0.4987, 0.5, 0.8463], ["Zr", "1b", 0.7185, 0.5, 0.343], ["Ir", "1a", 0.5331, 0, 0.1205], ["Ir", "1a", 0.6867, 0, 0.6267], ["Ir", "1b", 0.1947, 0.5, 0.2144], ["Pt", "1b", 0.019, 0.5, 0.7138]], "relaxed_in": "r²SCAN", "starting_structure": "a guess, made by putting other elements into another crystal's structure, and relaxing or resizing it with learned potentials"}, "values": {"unscreened_plasma_energy_of_free_electrons_eV": 3.42, "least_unscreened_plasma_energy_over_polarisations_eV": 3.09, "polarisation_of_plasmon_and_onset": "in the direction in which the crystal conducts best", "lowest_plasmon_eV": 13.71, "interband_onset_eV": null, "reflectance_percent": {"450 nm": 51, "550 nm": 50, "633 nm": 48, "650 nm": 49}, "permittivity_at_633_nm": {"ε1": 8.3, "ε2": 19}, "interband_ε2": {"0.5 eV": 67, "0.75 eV": 45, "1 eV": 31, "1.25 eV": 25, "1.5 eV": 21, "2 eV": 18, "3 eV": 20, "5 eV": 14}, "colour_CIELAB": {"L*": 76, "a*": 0, "b*": -2, "C*": 2}, "sunlight_absorbed_by_an_opaque_piece_percent": 45, "daylight_through_a_10_nm_film_percent": 22, "width_of_hyperbolic_range_eV": 0.0, "absorption_of_a_small_sphere_in_water_um2_per_um3": {"400 to 700 nm": 11, "700 to 1350 nm": 5.4}, "mean_interband_ε2_from_800_to_2500_nm": 35}, "ground_state": {"method": "r²SCAN", "program": "dft", "energy_above_hull_meV_per_atom": 13, "magnetic_order": "none"}, "notes_on_the_results": {"notes": ["The free electrons' plasma energy is 3.42 eV (3.7 along c, 3.4 along a and 3.1 along b). The plasmon is given for light polarised in the direction in which the crystal conducts best. That polarisation's ε₁ first rises through zero at 1.80 eV, but with an ε₂ of 18 that is too damped to count as a plasmon. The lowest zero that is sharp, or has little loss, is the plasmon at 13.71 eV.", "For light polarised in the direction in which the crystal conducts best, the ε₂ of the transitions between bands is already over 1 at 0.3 eV, the lowest energy that is looked at, so no onset is given. A clear window, in which it stays under 1 just above the plasmon, is looked for only where the plasmon lies under 5 eV.", "The absorption of a small sphere of it in water has no strong, clear peak between 0.5 and 5 eV, but rises to 37 μm² per μm³ by 5 eV. The sphere's plasmon needs ε₁ near −3.5 and a small ε₂.", "From 1.09 eV to 1.81 eV, ε₁ is negative for one polarisation and positive for another, and that is the widest of several such stretches. But to count as hyperbolic it has to be larger in size than ε₂ in both, and no such range is 0.05 eV wide. Within that stretch it comes nearest at 1.52 eV, where ε is −8.1 + 25i at 5° from c and 10 + 17i along b."]}, "run_times": {"this_property": ["r²SCAN single point with independent-particle optics (8 atoms, 392 k-points, 84 empty bands, k·p interpolation between the k-points): 80 min on 4 vCPUs (AMD EPYC)."]}}